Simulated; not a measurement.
{"film": "amorphous In–Ga–Zn oxide (In:Ga:Zn = 3:2:1)", "defect": "an oxygen vacancy", "method": "Plane-wave PAW DFT in VASP 6.6.1, with the potentials In_d, Ga_d_GW, Zn, O and H, at 450 eV, in a periodic amorphous cell of about 72 metal atoms, made self-consistent at the one k-point (¼, ¼, ¼). Each run begins with a rough one in PBEsol, which in a charged cell gives a BRMIX warning, as it starts from neutral atoms. Every run is a single point at a structure that r²SCAN relaxed in our DFT code, in a cell that a learned potential had quenched. A defect's structure is a minimum from a search about one site. It needn't be the lowest there, nor its charge the stable one. The cell has one defect for about 100 O, and a uniform background cancels any charge. Its O are matched to the perfect film's by the least movement, which also names any vacant site, and a distance from the defect is from the nearest of that site and its H. r²SCAN and LAK are meta-GGAs, and HSE06 is a screened hybrid. A quadrupole coupling, as NMR sees it, is C_Q = eQV_zz/h, where V_zz is the largest principal value in size of the electric field gradient at the nucleus, with the atoms at rest and no spin. η is that tensor's asymmetry, from 0 to 1, and near 1 the sign of C_Q means little. Q is 2.85783 for ²H, −25.58 for ¹⁷O, 772 for ¹¹⁵In, 107 for ⁷¹Ga and 122 for ⁶⁷Zn, in mb (Pyykkö, Mol. Phys. 116, 1328, 2018), the last good to 8%. The cores are frozen, so their polarisation is left out. The atoms described are any H, any hydroxyl's O, the nearest metal to any H on metal and, where electrons are trapped, the nearby metal or pair of metals whose spheres gain most s electrons in r²SCAN. Beside an H, those must also match the metals that hold the electrons in our DFT code. If that leaves no O or no metal, the most changed one is added, which is that within 4 Å whose 1s level the defect moves most, up or down. In, Ga and Zn count as bonded to O within 2.65, 2.35 and 2.5 Å, and to H within 2.45, 2.2 and 2.25, and H to O within 1.3.", "film's_making": "The film is modelled by 8 cubic, periodic and stoichiometric cells of 174 atoms, with no surface and no hydrogen of their own. A learned potential cooled each from a melt, at 10 K/ps from 1,900 to 700 K, at no pressure. r²SCAN relaxed the cells to zero pressure, though a cube keeps a shear stress of about 1 GPa, and aged them: it put a vacancy (neutral, and +2) or a proton at each O, or a hydride beside each metal atom, relaxed, undid that and relaxed again, and kept any form that was over 0.04 eV lower with no O–O or metal–metal bond. A wider search can still find lower ones. A sputtered or ALD film isn't made so, and its structure may differ.", "known_errors": "Against PySCF's r²SCAN with all electrons in 11 small molecules, the gradients at In, Ga and Zn were on average 10 to 12% too small with the usual potentials, and 2 to 4% with semicore ones, which free the next s and p shells. With either they were about 4% too small at O, and 3% too large at H. In four cells of amorphous InGaZnO₄, semicore potentials raised In's by 10%, Ga's by 9% and Zn's by 4%. No value here is corrected for that. In five defects' cells with the usual potentials, a cutoff of 600 eV or four k-points moved an element's in r²SCAN by under 1% on average. No larger cell was tried, and no second code has repeated a film.", "lab_check": "Against seven measured couplings of Zn, Ga and O in crystalline oxides and hydroxides, r²SCAN's median miss was 20%, which misses our bar of 15%, LAK's 20% and HSE06's 18%. r²SCAN's were 20 to 26% too small at three Ga, 43% at the one Zn, and up to 17% too large at three O. With semicore potentials, which we tried afterwards, its median miss was 18%. We found none at In or H, or in a film.", "series": "Quadrupole couplings: oxygen vacancies in amorphous In–Ga–Zn oxide (In:Ga:Zn = 3:2:1)", "cell": {"name": "cell 5, site 110", "atoms_with_no_defect": "In36 Ga24 Zn12 O102", "side_Å": 12.98, "film's_density_g/cm³": 6.15}, "charge": "0", "metals_about_the_vacant_site_in_the_perfect_film": "InGaZn", "atoms_within_4_Å_of_the_defect_or_described_below,_by_their_numbers_in_this_cell,_xyz_in_Å": "the vacant site: 0.00 0.00 0.00; In 25: -1.00 -1.00 -1.04; Ga 58: 0.78 2.15 -0.88; O 86: -0.40 2.50 0.46; Zn 63: -1.11 1.37 1.94; Zn 64: 1.76 -1.85 0.79; O 157: 2.41 1.46 -0.36; O 107: 1.91 -1.73 -1.25; O 72: -0.10 -3.00 0.26; O 81: -2.50 0.46 -1.71; O 144: -1.62 -0.34 2.65; O 95: 0.96 -1.80 2.59; O 127: 1.60 1.25 2.60; In 22: -1.25 -2.29 2.03; O 124: -0.53 -0.97 -3.25; O 150: -0.01 2.31 -2.55; Zn 69: 3.16 0.99 1.51; In 8: 3.50 -0.27 -1.15; O 100: -2.96 -2.17 0.71; O 153: 3.54 -0.94 1.00; O 78: -2.93 2.04 1.41; Ga 50: 1.36 -0.28 3.61; O 126: 2.58 0.29 -3.00", "about_this_form": ["In r²SCAN this form's highest filled level lies over the conduction edge or within 0.3 eV of it, so in a larger cell the band may take its electrons."], "nuclei": [{"nucleus": "¹⁷O of atom 72", "is": "the most changed O within 4 Å", "neighbours_(and_how_many_O_each_metal_has)": "Ga at 1.89 Å (4 O), In at 2.22 Å (6 O), Zn at 2.25 Å (5 O), In at 2.46 Å (6 O), In at 2.54 Å (4 O)", "from_the_defect_Å": 3.01, "in_the_perfect_film": "Ga at 1.92 Å (4 O), In at 2.27 Å (6 O), Zn at 2.28 Å (5 O), In at 2.33 Å (6 O), In at 2.51 Å (6 O)", "moved_from_there_Å": 0.1, "in_the_perfect_film_in_r²SCAN": {"C_Q_MHz": 3.08, "η": 0.6}, "C_Q_MHz": {"r²SCAN": 3.59, "LAK": 3.4, "HSE06": 3.81}, "η": {"r²SCAN": 0.2, "LAK": 0.21, "HSE06": 0.24}}, {"nucleus": "¹¹⁵In of atom 25", "is": "a metal with a share of the trapped electrons", "neighbours": "O at 2.21, 2.26, 2.34 and 2.54 Å; nearest metal Ga at 3.19 Å", "from_the_defect_Å": 1.75, "in_the_perfect_film": "O at 2.09, 2.14, 2.19, 2.26, 2.33 and 2.36 Å; nearest metal Ga at 3.09 Å", "moved_from_there_Å": 0.4, "s_electrons_gained_in_r²SCAN": 0.25, "in_the_perfect_film_in_r²SCAN": {"C_Q_MHz": -210, "η": 0.74}, "C_Q_MHz": {"r²SCAN": -236, "LAK": -242, "HSE06": -256}, "η": {"r²SCAN": 0.46, "LAK": 0.44, "HSE06": 0.43}}], "other_atoms_within_4_Å": {"columns": "the atom (and its neighbours), its distance from the defect in Å, C_Q in MHz in the perfect film in r²SCAN, the same here in r²SCAN, LAK and HSE06, and η here in r²SCAN", "rows": ["Ga 58 (4 O) 2.45 12.9 29.5 29.7 30.8 0.22", "O 86 (InGaZn) 2.57 3.91 5.05 4.67 5.32 0.35", "Zn 63 (4 O) 2.63 -26.3 -20.3 -20.6 -21.5 0.34", "Zn 64 (5 O) 2.67 22.2 28.2 28.7 28.1 0.41", "O 157 (In2GaZn) 2.84 -2.88 -3.92 -3.71 -4.03 0.38", "O 107 (In3Zn) 2.86 3.09 3.01 2.87 3.32 0.16", "O 81 (In3Ga) 3.07 -2.04 2.49 2.32 2.69 0.84", "O 144 (InGaZn) 3.12 5.42 5.57 5.25 5.76 0.61", "O 95 (In2GaZn) 3.30 -2.56 -2.57 -2.46 -2.71 0.43", "O 127 (InGaZn) 3.30 4.47 4.47 4.20 4.67 0.69", "In 22 (6 O) 3.31 -156 179 177 188 0.93", "O 124 (In4) 3.43 1.31 -1.62 -1.49 -1.88 0.52", "O 150 (In2Ga) 3.44 5.34 5.62 5.17 5.90 0.48", "Zn 69 (4 O) 3.64 -18.5 -18.4 18.7 -19.0 1.00", "In 8 (6 O) 3.70 -56 -61 -61 -62 0.31", "O 100 (In2Zn, was In3Zn) 3.74 3.55 2.96 2.68 3.19 0.64", "O 153 (In2Zn2) 3.80 -3.49 -3.02 -2.87 -3.25 0.30", "O 78 (In2GaZn, was InGaZn) 3.84 -4.54 -4.13 -3.98 -4.28 0.51", "Ga 50 (4 O) 3.87 -10.6 10.4 10.4 10.9 0.79", "O 126 (In2Ga) 3.97 3.67 3.70 3.41 3.89 0.30"]}, "run_times": ["r²SCAN ground state, with core levels and field gradients, in VASP, 2 runs (173 to 174 atoms): 596 to 654 s each on 16 vCPUs (Intel Xeon).", "LAK ground state, with core levels and field gradients, in VASP (173 atoms): 601 s on 16 vCPUs (Intel Xeon).", "HSE06 ground state, with core levels and field gradients, in VASP (173 atoms): 3,965 s on 16 vCPUs (AMD EPYC)."]}